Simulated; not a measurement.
{"formula": "Sr2Cu2CoO2Se2", "space_group": "I4/mmm", "property": "infrared spectrum", "method": {"name": "r²SCAN, from the harmonic vibrations at Γ and the Born charges, with those charges from Berry phases, and with the electronic permittivity in PBEsol+U (U = 3.32 eV on Co)", "program": "dft", "known_error": "In our tests of r²SCAN on 200 measured infrared and Raman lines of 41 crystals, half of the frequencies were within 1.6% and nine in ten within 7%, soft ones worst, but no intensity was compared with a measurement; none of those tests was on a magnet."}, "notes": ["By symmetry, the optical modes are 2A1g + B1g + 3Eg, seen in Raman spectra alone; 4A2u + 5Eu, seen in infrared spectra alone; and B2u, seen in neither.", "Only a few kinds of bond are examined in naming a mode's motion, so it may also stretch others.", "The magnetic order has less symmetry than the atoms, and the modes are averaged over its domains, so any splitting that it causes is left out.", "The lines are at their harmonic, transverse frequencies. Stability away from Γ wasn't calculated. Intensities are areas, averaged over directions and for a mole of the formula as it's written. A relative one has the largest as 100, and is null where symmetry forbids the line. Brackets give the direction of the field that is absorbed. Only the main shares of the kinetic energy are given.", "The remaining notes are on the crystal's structure and ground state.", "r²SCAN can choose the wrong magnetic order, or give one to a crystal that really has none."], "caution": "Some of these results are doubtful; see the notes after them.", "structure": {"cell": {"a": 4.031, "c": 18.382}, "sites": [["Sr", "4e", 0, 0, 0.4119], ["Cu", "4d", 0, 0.5, 0.25], ["Co", "2a", 0, 0, 0], ["O", "4c", 0, 0.5, 0], ["Se", "4e", 0, 0, 0.1689]], "relaxed_in": "r²SCAN", "starting_structure": "a measured one from the Crystallography Open Database"}, "values": {"infrared_active_lines": 9, "strongest_line_cm-1": 287, "its_intensity_km_per_mol": 1697, "total_intensity_km_per_mol": 4013, "highest_polar_longitudinal_frequency_cm-1": 518, "lines": [{"frequency_cm-1": 42, "symmetry": "Eg", "relative_intensity": null, "raman_active": true, "kinetic_energy": "Cu 64%, Se 30%"}, {"frequency_cm-1": 64, "symmetry": "A2u (∥ c)", "relative_intensity": 7, "raman_active": false, "kinetic_energy": "Co 57%, Se 25%"}, {"frequency_cm-1": 73, "symmetry": "Eu (⊥ c)", "relative_intensity": 0, "raman_active": false, "kinetic_energy": "Cu 60%, Sr 22%"}, {"frequency_cm-1": 100, "symmetry": "B1g", "relative_intensity": null, "raman_active": true, "kinetic_energy": "Cu 100%"}, {"frequency_cm-1": 107, "symmetry": "Eg", "relative_intensity": null, "raman_active": true, "kinetic_energy": "Sr 85%"}, {"frequency_cm-1": 129, "symmetry": "A2u (∥ c)", "relative_intensity": 0, "raman_active": false, "kinetic_energy": "Sr 52%, Co 27%, Cu 20%"}, {"frequency_cm-1": 132, "symmetry": "Eu (⊥ c)", "relative_intensity": 17, "raman_active": false, "kinetic_energy": "Se 70%, Cu 17%"}, {"frequency_cm-1": 139, "symmetry": "A2u (∥ c)", "relative_intensity": 13, "raman_active": false, "kinetic_energy": "Cu 47%, Se 42%"}, {"frequency_cm-1": 165, "symmetry": "A1g", "relative_intensity": null, "raman_active": true, "kinetic_energy": "Se 82%, Sr 18%"}, {"frequency_cm-1": 165, "symmetry": "Eg", "relative_intensity": null, "raman_active": true, "kinetic_energy": "Se 68%, Cu 23%"}, {"frequency_cm-1": 172, "symmetry": "Eu (⊥ c)", "relative_intensity": 15, "raman_active": false, "kinetic_energy": "Co 49%, Sr 39%"}, {"frequency_cm-1": 204, "symmetry": "A1g", "relative_intensity": null, "raman_active": true, "kinetic_energy": "Sr 82%, Se 18%"}, {"frequency_cm-1": 240, "symmetry": "B2u", "relative_intensity": null, "raman_active": false, "kinetic_energy": "O 100%"}, {"frequency_cm-1": 287, "symmetry": "Eu (⊥ c)", "relative_intensity": 100, "raman_active": false, "kinetic_energy": "O 81%, Co 18%"}, {"frequency_cm-1": 330, "symmetry": "A2u (∥ c)", "relative_intensity": 49, "raman_active": false, "kinetic_energy": "O 89%"}, {"frequency_cm-1": 502, "symmetry": "Eu (⊥ c)", "relative_intensity": 35, "raman_active": false, "kinetic_energy": "O 94%", "motion": "stretches Co–O"}]}, "ground_state": {"method": "r²SCAN", "program": "dft", "energy_above_hull_meV_per_atom": 36, "magnetic_order": "antiferromagnetic"}, "notes_on_the_results": {"notes": ["HSE06 gave no electronic permittivity. The response to a field didn't converge with the k-points of our usual mesh, and no finer one was run. So PBEsol stood in for HSE06, with a U of 3.32 eV on Co. In our tests PBEsol+U's value was 8 to 34% above HSE06's in seven magnets, and 81% in one with a narrow gap, so it doesn't compare well with another crystal's in HSE06.", "The Born charges, as means over directions and each element's atoms, are 2.77 for Sr, 0.87 for Cu, 2.41 for Co, −2.74 for O and −2.10 for Se. A line's dipole needn't follow from the mean Born charges, since their principal values run from 0.53 to 1.03 for Cu.", "The remaining notes are on the crystal's structure and ground state.", "Without a U, the gap in r²SCAN of a compound with moments on an open d shell can be several times too narrow."]}, "run_times": {"this_property": ["r²SCAN finite-difference Γ-point phonons with their ground state (18 atoms, 72 k-points, spin-polarised): 34 min on 16 vCPUs (AMD EPYC).", "r²SCAN single point with Berry-phase polarisation, 13 runs (18 atoms, 7×7×7 k-mesh, spin-polarised): 3.5 to 18 min each on 16 vCPUs (AMD EPYC), summing to 1.8 h.", "HSE06 single point (18 atoms, 36 k-points, spin-polarised): 77 s on 16 vCPUs (AMD EPYC).", "HSE06 DFPT permittivity and Born charges with their ground state (18 atoms, 36 k-points, spin-polarised): 31 min on 32 vCPUs (AMD EPYC).", "PBEsol+U single point, 4 runs (18 atoms, spin-polarised): from 9 s (20 k-points, light settings) to 15 s (36 k-points) on 4 vCPUs (AMD EPYC), summing to 45 s.", "PBEsol+U single point (18 atoms, 160 k-points, spin-polarised): 21 s on 16 vCPUs (AMD EPYC).", "PBEsol+U search for the lowest filling of the orbitals, 2 runs (18 atoms, 15 k-points, spin-polarised, light settings): 5 to 55 s each on 4 vCPUs (AMD EPYC).", "PBEsol+U single point with band energies, 2 runs (18 atoms, 160 k-points, spin-polarised): 20 s (bands at 4 k-points) and 41 s (bands at 99 k-points) on 16 vCPUs (AMD EPYC).", "PBEsol+U DFPT permittivity and Born charges with their ground state, 2 runs (18 atoms, spin-polarised): 8.5 min (72 k-points, 576-point k-mesh for the field's response in a reduced basis) and 20 min (288 k-points, 672-point k-mesh for the field's response in a reduced basis) on 32 vCPUs (Intel Xeon).", "Together these used 70 vCPU-hours."]}}